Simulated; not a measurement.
{"formula": "In3Sn", "space_group": "P4/mmm", "property": "relaxed structure and formation energy", "method": {"name": "r²SCAN", "program": "dft", "known_error": "On alloys and other crystals with few anions or none in our tests, it missed measured formation enthalpies by 0.05 eV per atom and volumes by 1.5% on average. Its competing phases and elements may have used any of our builds. Put on one zero, their energies agreed within 0.13 meV per atom in nine of ten, but about one magnetic run in fifty ended in another state."}, "notes": ["DFT took every step of the relaxation. No distortion of lower symmetry was looked for, except any that an order of spins or orbitals brings, so the crystal may be unstable against one.", "The values with spin–orbit coupling rest on a further run, with no atom moved. All the others leave it out.", "The hull is built from a list of measured and predicted phases of these elements, in the same method. Most of those were relaxed by a learned potential and then loosely by DFT, which in a few left the potential's cell as it was.", "The states at the Fermi level are averaged over about 0.1 eV.", "A label such as In1 counts that element's sites, in the structure's order.", "The formation energy is relative to tetragonal In and grey Sn.", "r²SCAN puts grey tin, the reference for Sn, about 0.1 eV per atom too far below white tin, the metal (against the real difference in Mehl et al., arXiv:2010.07168). So a metal's formation energy can be about 0.1 eV too high for each Sn atom, as our fit to measured intermetallics also finds, with a wide scatter. That changes its energy above the hull only where elemental Sn is a competing phase."], "caution": "Some of these results are doubtful; see the notes after them.", "values": {"formation_energy_eV_per_atom": 0.059, "energy_above_hull_meV_per_atom": 73, "cohesive_energy_eV_per_atom": 2.56, "band_gap_eV": 0.0, "states_at_fermi_level_per_eV_per_atom": 0.47, "unenhanced_sommerfeld_coefficient_mJ_per_K2_per_mol_of_atoms": 1.12, "density_g_per_cm3": 7.24, "volume_Å3_per_atom": 26.54, "magnetic_order": "none", "formation_energy_with_spin_orbit_eV_per_atom": 0.06, "band_gap_with_spin_orbit_eV": 0.0, "states_at_fermi_level_with_spin_orbit_per_eV_per_atom": 0.48, "dimensions_of_bonding": 3, "is_polar": false, "nearest_neighbours_Å": {"In–In": 3.3, "In–Sn": 3.3}, "neighbours": {"In1": "8 In at 3.30 Å and 4 Sn at 3.45 Å [cuboctahedron]", "In2": "8 In (4 at 3.30 and 4 at 3.45 Å) and 4 Sn at 3.30 Å [cuboctahedron]", "Sn": "12 In (8 at 3.30 and 4 at 3.45 Å) [cuboctahedron]"}, "lowest_mixture_of_other_formulas": [{"formula": "In", "space_group": "Cmce", "share_of_atoms": 0.75, "formation_energy_eV_per_atom": -0.019, "lies_below_the_elements_reference": true, "structure_is_by_analogy": true}, {"formula": "Sn", "share_of_atoms": 0.25}], "energy_above_that_mixture_meV_per_atom": 73}, "measured": ["Measured on In3Sn (I4/mmm): band gap 0 eV (a metal, no gap)."], "structure": {"cell": {"a": 4.88, "c": 4.458}, "sites": [["In", "1a", 0, 0, 0], ["In", "2e", 0, 0.5, 0.5], ["Sn", "1c", 0.5, 0.5, 0]], "relaxed_in": "r²SCAN", "before_relaxation": {"source": "a calculated one from the Alexandria database", "space_group": "Pmmm", "cell": {"a": 4.279, "b": 5.003, "c": 5.114}, "sites": [["In", "1a", 0, 0, 0], ["In", "1d", 0.5, 0, 0.5], ["In", "1f", 0.5, 0.5, 0], ["Sn", "1g", 0, 0.5, 0.5]]}}, "notes_on_the_results": {"notes": ["In a separate calculation of its elastic constants at 0 K, a strain lowered the structure's energy, so it came out mechanically unstable. These values are for it undistorted.", "The crystal's relaxation began in space group Pmmm with 4 atoms in the primitive cell, and ended within 0.03 Å of the higher symmetry of space group P4/mmm.", "Started from a learned potential's guess instead, DFT relaxes the crystal into another form, which isn't clearly lower.", "Another structure of this formula, one from the Materials Project in space group C2/m, lies 4 meV per atom above the crystal, which counts as a tie, and has nearly the same volume.", "No lower state came from starting with parallel or opposed spins."]}, "run_times": {"relaxation_and_ground_state": ["The learned potential PET-MAD, first guess at the structure, which DFT may not use (4 atoms): 15 s on 4 vCPUs (AMD EPYC).", "r²SCAN single point, 20 runs: from 5 s (4 atoms, 336 k-points, light settings) to 13 s (8 atoms, 168 k-points, spin-polarised, light settings) on 4 vCPUs (AMD EPYC), summing to 2.9 min.", "r²SCAN relaxation, 4 runs (4 atoms): from 9 s (128 k-points, 4 steps) to 24 s (360 k-points, 13 steps) on 4 vCPUs (AMD EPYC), summing to 57 s.", "r²SCAN relaxation, 2 runs (4 atoms): 10 s (1,960 k-points, 6 steps) and 22 s (1,980 k-points, 11 steps) on 16 vCPUs (AMD EPYC).", "r²SCAN single point with band energies (4 atoms, 384 k-points, bands at 207 k-points): 10 s on 4 vCPUs (AMD EPYC).", "r²SCAN single point with density of states (4 atoms, 1,372 k-points): 8 s on 4 vCPUs (AMD EPYC).", "r²SCAN+SOC single point with density of states (4 atoms, 1,372 k-points): 13 s on 16 vCPUs (AMD EPYC).", "Together these used 30 vCPU-minutes."]}}